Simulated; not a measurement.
{"formula": "SrRh2Sn", "space_group": "P6_3/mmc", "property": "electric field gradients and quadrupole couplings", "method": {"name": "r²SCAN", "program": "dft", "known_error": "In our tests on 74 crystals, 83 quadrupole couplings of various elements lay typically 10% from the measured ones, and within 25% four times in five, though small ones can be far off."}, "notes": ["The gradients are for atoms at rest. Vzz is the tensor's principal value of largest size. A coupling is the size of eQVzz/h, for the isotope's tabulated quadrupole moment Q (Stone, IAEA, INDC(NDS)-0833, 2021).", "Spin–orbit coupling is left out, which can move the gradients at and beside Sn. In our tests it moved some heavy elements' by next to nothing, and Bi's in Bi₂Se₃ by over half."], "caution": "Some of these results are doubtful; see the notes after them.", "values": {"sites": {"Sr": {"Vzz_1e21_V_per_m2": -9.38, "asymmetry": 0.0, "Vzz_axis": "along c (towards a neighbouring Rh)", "isotope": "87Sr", "quadrupole_coupling_size_MHz": 69.2, "highest_NQR_line_MHz": 11.5}, "Rh": {"Vzz_1e21_V_per_m2": 4.71, "asymmetry": 0.0}, "Sn": {"Vzz_1e21_V_per_m2": 17.7, "asymmetry": 0.0}}}, "structure": {"cell": {"a": 4.501, "c": 10.441}, "sites": [["Sr", "2c", "1/3", "2/3", 0.25], ["Rh", "4f", "1/3", "2/3", 0.5492], ["Sn", "2a", 0, 0, 0]], "relaxed_in": "r²SCAN", "starting_structure": "a calculated one from the Alexandria database"}, "ground_state": {"method": "r²SCAN", "program": "dft", "energy_above_hull_meV_per_atom": 70, "magnetic_order": "none"}, "notes_on_the_results": {"notes": ["At Rh and Sn, a coarser mesh of k-points may change the gradient by up to a quarter, or by 0.04 × 10²¹ V/m² where it is small."]}, "run_times": {"this_property": ["r²SCAN single point with electric field gradients (8 atoms, 2,592 k-points): 10 s on 16 vCPUs (AMD EPYC).", "r²SCAN single point with electric field gradients (8 atoms, 1,176 k-points): 19 s on 4 vCPUs (AMD EPYC).", "Together these used 3.9 vCPU-minutes."]}}